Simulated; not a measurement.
{"step": "Al(N(CH3)2)2* + IrF6* → Al(N(CH3)2)2F* + IrF5*", "face": "IrAl(110)", "about": "Part of a network of reactions for the thermal atomic layer deposition of IrAl on itself. The slab was cut from the crystal at rev-vdW-DF2's lattice (a = 3.006 Å), and is 6.5 Å thick, with its lowest 50% of atoms held and Al and Ir outermost. In rev-vdW-DF2 it had the lowest surface energy, by only 1 to 3%, of 8 endings of 5 low-index faces that aren't polar, each in its smallest cell, at chemical potentials midway between those of the film's equilibria with its two neighbouring solids. In rev-vdW-DF2's tests of this slab with Cl, CO and an adatom, a finer k-mesh than the energies' moved an energy of adsorption by up to 0.04 eV (2.2%), a wider cell (where the site was the same) by 0.02 eV (1.0%), and more held layers by 0.08 eV (4.1%), where the percentages are of those energies' mean size.", "method": "Plane-wave PAW DFT in our DFT code. rev-vdW-DF2 made the structures and vibrations, from starts that learned potentials proposed, and r²SCAN+rVV10, optB88-vdW and RPBE are single points on those structures. optB88-vdW is close kin to rev-vdW-DF2, so their agreement shows little, and RPBE has no dispersion, so it binds large fragments too weakly. A star marks what is adsorbed. Each fragment is alone in its cell on a clean face, where a film that grows is crowded and rough. Energies are electronic, with no zero-point energy unless they say so. The slab is Al32Ir32, with its lowest 32 atoms held, in a cell of 1.02 nm² by 25 Å, with a dipole correction. Its k-mesh is 2×2 shifted for structures and 3×3 for energies, which are extrapolated from a Gaussian smearing of 0.2 eV. Each energy had a search for lower electronic states. rev-vdW-DF2's also tested for a magnet, and the other methods have spin only where it found one. Reactants and products are each at their lowest found, and apart, from runs that aren't among those timed here. For a metal complex that any cycle doses, a whole silane, H2, O2, O3 and N2O, that is only among the forms in which it lands from the gas.", "search": "The learned potential PET-MAD began 36 scans and 80 guesses with the bonds half made, and refined the lowest.", "known_errors": ["Against 9 binding energies of H, O and small molecules on Ru, Rh and Ir, derived from measurements, the mean absolute error was 0.33 eV (29% of the mean size) in rev-vdW-DF2, 0.49 (43%) in r²SCAN+rVV10, 0.33 (29%) in optB88-vdW and 0.29 (25%) in RPBE. In rev-vdW-DF2, all of them were too strong. RPBE's error is mostly that of NH₃ and two alkanes, which it binds too weakly or not at all. In rev-vdW-DF2, 7 differences between them of over 0.2 eV (0.61 on average) were 25% off, and 100% had the right sign. So rev-vdW-DF2 missed our pass mark (0.2 eV and 25%, with differences under 50% off and 85% right in sign). Trends between faces are barely tested. No measured case had a halogen, a precursor or a large ligand, or was on Mo or a compound.", "In all 26 whole reactions that were checked against tabulated enthalpies (of metal halides, carbonyls and RuO₄), all four methods put the way from the gaseous precursor to the film too far uphill, by a mean 1.6 to 1.9 eV a molecule (47% to 57% of the mean size). Their spread doesn't show this error, and how it's shared among the steps is unknown.", "A random 162 steps were searched again on PET-MAD alone, about three times as hard and from another seed. In rev-vdW-DF2 its top was over 0.1 eV lower (about 14% of a typical barrier) in 24, and that much higher in 11. Only 10 of the lower ones were converged saddles that lead to the products, and those were at most 0.5 eV lower.", "As a test of the program alone, VASP made r²SCAN+rVV10 single points on the same structures for 1099 steps of smaller fragments without spin. Its barriers differed from our DFT code's by a mean 0.004 eV (0.6% of their mean size), and by at most 0.03."], "outcome": "Its barrier is unknown, which doesn't show that the step is slow. The search with the potential found no path from these reactants to these products.", "reaction_energy_eV": {"rev-vdW-DF2": -2.92, "r²SCAN+rVV10": -2.79, "optB88-vdW": -2.92, "RPBE": -3.05, "range": "0.26 eV, 9% of their mean size (0.13 eV without RPBE)", "signs": "agree"}, "notes": ["IrF6* is taken as it lands from the gas, with no full bond from its Ir to the slab. A form with one may be much lower, and may be the one in which it lands on another face."], "doubts": ["Some of these results are doubtful; see the notes after them."], "notes_on_the_results": {"doubts": ["IrF6* moves an atom of the slab by 1.48 Å, so it doesn't simply lie on the face as that was cut."]}, "run_times": ["a search for a fragment's poses with the learned potential PET-MAD (131 atoms): 997 s on 16 vCPUs (AMD EPYC).", "a search for a step's saddles with the learned potential PET-MAD (138 atoms): 4,617 s on 16 vCPUs (Intel Xeon)."]}